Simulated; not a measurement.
{"formula": "KZnBe3F9", "space_group": "P-6c2", "property": "piezoelectric response", "method": {"name": "r²SCAN, from the Berry phases and stresses of strained cells, the Born charges and the vibrations at Γ, at 0 K", "program": "dft", "known_error": "In our tests of r²SCAN on three crystals like wurtzite, d₃₃ was 2 to 20% from the measured one, and a soft crystal's coefficients, or those whose electrons' and atoms' parts largely cancel, can be much further off."}, "notes": ["The coefficients are the independent ones of one domain, in Voigt's notation, with x along a and y in the plane of a and b. e is for a held strain, and d for a free crystal. Both change sign in the inverted crystal.", "The remaining notes are on the crystal's structure and ground state.", "The gap of a halide in r²SCAN is typically 25 to 35% too narrow, by our tests."], "caution": "Some of these results are doubtful; see the notes after them.", "values": {"largest_longitudinal_e_C_per_m2": 0.06, "largest_longitudinal_d_pC_per_N": 1.2, "largest_shear_d_pC_per_N": 2.5, "size_of_hydrostatic_d_pC_per_N": 0.0, "largest_longitudinal_g_mV_m_per_N": 32.1, "largest_thickness_coupling_k2_percent": 0.1, "largest_shear_thickness_coupling_k2_percent": 0.4, "largest_clamped_film_e31f_C_per_m2": 0.09, "largest_harvesting_figure_GPa": 0.2, "e_C_per_m2": {"e22": 0.06}, "d_pC_per_N": {"d22": 1.2}, "elastic_constants_GPa": {"C11": 84.2, "C12": 33.6, "C13": 39.1, "C33": 86.6, "C44": 23.3}}, "structure": {"cell": {"a": 6.566, "c": 9.635}, "sites": [["K", "2a", 0, 0, 0], ["Zn", "2c", "1/3", "2/3", 0], ["Be", "6k", 0.4475, 0.0555, 0.25], ["F", "6k", 0.4237, 0.2833, 0.25], ["F", "12l", 0.0822, 0.4094, 0.1182]], "relaxed_in": "r²SCAN", "starting_structure": "a measured one from the Crystallography Open Database"}, "ground_state": {"method": "r²SCAN", "program": "dft", "energy_above_hull_meV_per_atom": 0, "magnetic_order": "none"}, "notes_on_the_results": {"notes": ["The longitudinal e is largest in size along the lattice's [1 −1 0], at +0.06 C/m². Of that, +0.03 comes from the electrons with the atoms held, and +0.03 from the atoms' shifts.", "A plate's most nearly longitudinal thickness vibration has a coupling k² of up to 0.1%, with the plate's normal along the lattice's [1 −1 0]. Along it, the static permittivity with the cell held is 4.3, and the stiffness against stretching is 84 GPa. A shear thickness vibration's k² is up to 0.4%, with the normal along a. Its motion is along (x, y, z) = (0.00, 1.00, 0.00), with an e of 0.06 C/m² in size and a stiffness at zero field of 25.3 GPa. The static permittivity along that normal is 4.3.", "In a film that its substrate holds in the plane, the transverse coefficient e₃₁,f, which is the charge on its faces for a stretch in the plane, is up to 0.09 C/m² in size, with the film's normal along the lattice's [1 −1 0]. With that normal, e₃₁,f is −0.09 C/m² for a stretch along (x, y, z) = (0.50, 0.87, 0.00), against −0.03 for one across that. Of the −0.09, −0.05 comes from the electrons with the atoms held, and −0.04 from the atoms' shifts. The harvesting figure e₃₁,f²/ε is up to 0.20 GPa, with the normal along the lattice's [1 −1 0], where the film's relative permittivity is 4.4.", "In size, the largest longitudinal d is 1.2 pC/N, along the lattice's [1 −1 0]. The largest voltage coefficient g of a plate with electrodes on its faces, which is d over the free crystal's permittivity, both along its normal, is 32.1 mV m/N, along the lattice's [1 −1 0]. The largest shear coefficient of any cut is 2.5 pC/N in size, with the field along a, and the shear in a plane that contains the field. The crystal isn't polar, so an equal pressure on all sides gives no polarisation.", "No total e here reaches 0.1 C/m², and two programs' values can differ by 0.02 C/m², so e and the figures that follow from it are rough."]}, "run_times": {"this_property": ["r²SCAN DFPT Γ-point phonons, permittivity and Born charges with their ground state (28 atoms, 48 k-points, further k-points of its own for the field's response): 73 s on 16 vCPUs (AMD EPYC).", "r²SCAN single point with Berry-phase polarisation, 5 runs (28 atoms, 48 k-points): 19 to 35 s each on 4 vCPUs (AMD EPYC), summing to 2.1 min.", "Together these used 28 vCPU-minutes."]}}